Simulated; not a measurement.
{"formula": "RbPdP", "space_group": "C2/m", "property": "band gap", "method": {"name": "HSE06, without phonons or spin–orbit coupling", "program": "dft", "known_error": "In our tests HSE06 closed several narrow gaps, of up to 0.3 eV, and an optical one of 0.75 eV. A zero can also be false where the real crystal has a lower symmetry."}, "structure": {"cell": {"a": 12.769, "b": 4.242, "c": 6.46, "beta": 107.66}, "sites": [["Rb", "4i", 0.0978, 0, 0.2988], ["Pd", "4i", 0.2074, 0, 0.8738], ["P", "4i", 0.3642, 0, 0.1848]], "relaxed_in": "r²SCAN+rVV10", "starting_structure": "a calculated one from the Alexandria database"}, "values": {"band_gap_eV": 0.0}, "ground_state": {"method": "r²SCAN+rVV10", "program": "dft", "energy_above_hull_meV_per_atom": 58, "band_gap_eV": 0.0, "magnetic_order": "none"}, "notes_on_the_results": {"notes": ["The bands touch, cross or nearly do, so any gap is under 0.05 eV.", "The band edges aren't followed once the gap has closed, so how far the bands overlap or have crossed is unknown.", "The remaining notes are on the crystal's structure and ground state.", "The crystal's relaxation began in space group P-1 with 6 atoms in the primitive cell, and ended within 0.03 Å of the higher symmetry of space group C2/m."]}, "run_times": {"this_property": ["HSE06 single point with band energies (6 atoms, 96 k-points, bands at 9 k-points): 16 s on 16 vCPUs (Intel Xeon)."]}}